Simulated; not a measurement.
{"formula": "TlP5", "space_group": "Pmc2_1", "property": "Raman spectrum", "method": {"name": "harmonic modes at Γ, from force constants, Born charges and Raman tensors by perturbation theory in r²SCAN, with Placzek's formula for a powder's areas at 532 nm and 300 K, off resonance", "program": "The DFT code, with our own scripts for the modes, their symmetries and their areas", "known_error": "In our tests on 40 insulators, half of 110 measured Raman lines were met within 1.4%, and nine in ten within 7%; the line of largest area was the one that is measured strongest in 8 of 10 crystals (whose spectra we took from memory), and no efficiency was set against a measured one."}, "notes": ["Strongest means of largest area. Widths aren't calculated, and a narrow line may stand taller.", "Only a few kinds of bond are examined in naming a mode's motion, so it may also stretch others.", "Polar modes are given at their transverse frequencies, with only the Raman area that is scattered within about 15 cm⁻¹ of those. Their longitudinal and oblique waves scatter at other frequencies, and are left out of the lines, the total and the shares.", "The vibrations are calculated without spin–orbit coupling, which can shift them with such heavy atoms.", "Stability away from Γ wasn't calculated.", "The remaining notes are on the crystal's structure and ground state.", "The gap in r²SCAN is typically 20 to 30% too narrow, by our tests."], "caution": "Some of these results are doubtful; see the notes after them.", "values": {"lines_allowed_by_symmetry": 69, "strongest_line_cm-1": 414, "strongest_line_percent_of_area": 25, "strongest_line_efficiency_1e-9_per_cm_per_sr": 4500, "total_efficiency_1e-9_per_cm_per_sr": 18000, "lines": [{"frequency_cm-1": 11, "symmetry": "A2", "area_percent_of_strongest": null, "kinetic_energy_and_motion": "Tl 100%"}, {"frequency_cm-1": 17, "symmetry": "B1", "area_percent_of_strongest": null, "kinetic_energy_and_motion": "P 53%, Tl 47%"}, {"frequency_cm-1": 22, "symmetry": "A2", "area_percent_of_strongest": null, "kinetic_energy_and_motion": "Tl 99%"}, {"frequency_cm-1": 24, "symmetry": "B1", "area_percent_of_strongest": null, "kinetic_energy_and_motion": "Tl 96%"}, {"frequency_cm-1": 34, "symmetry": "A1", "area_percent_of_strongest": null, "kinetic_energy_and_motion": "Tl 91%"}, {"frequency_cm-1": 37, "symmetry": "B2", "area_percent_of_strongest": null, "kinetic_energy_and_motion": "Tl 94%"}, {"frequency_cm-1": 40, "symmetry": "A1", "area_percent_of_strongest": null, "kinetic_energy_and_motion": "Tl 71%, P 29%"}, {"frequency_cm-1": 43, "symmetry": "A1", "area_percent_of_strongest": null, "kinetic_energy_and_motion": "Tl 94%"}, {"frequency_cm-1": 43, "symmetry": "B2", "area_percent_of_strongest": null, "kinetic_energy_and_motion": "Tl 97%"}, {"frequency_cm-1": 52, "symmetry": "B2", "area_percent_of_strongest": 2, "kinetic_energy_and_motion": "Tl 94%"}, {"frequency_cm-1": 56, "symmetry": "A2", "area_percent_of_strongest": "<1", "kinetic_energy_and_motion": "P 99%"}, {"frequency_cm-1": 62, "symmetry": "A1", "area_percent_of_strongest": 22, "kinetic_energy_and_motion": "Tl 52%, P 48%"}, {"frequency_cm-1": 71, "symmetry": "B2", "area_percent_of_strongest": 3, "kinetic_energy_and_motion": "P 93%"}, {"frequency_cm-1": 79, "symmetry": "A1", "area_percent_of_strongest": 20, "kinetic_energy_and_motion": "P 80%, Tl 20%"}, {"frequency_cm-1": 80, "symmetry": "B2", "area_percent_of_strongest": 4, "kinetic_energy_and_motion": "P 54%, Tl 46%"}, {"frequency_cm-1": 93, "symmetry": "A1", "area_percent_of_strongest": 7, "kinetic_energy_and_motion": "P 91%"}, {"frequency_cm-1": 99, "symmetry": "B2", "area_percent_of_strongest": 4, "kinetic_energy_and_motion": "P 98%"}, {"frequency_cm-1": 113, "symmetry": "B1", "area_percent_of_strongest": 22, "kinetic_energy_and_motion": "P 100%"}, {"frequency_cm-1": 115, "symmetry": "A2", "area_percent_of_strongest": 4, "kinetic_energy_and_motion": "P 100%"}, {"frequency_cm-1": 118, "symmetry": "A2", "area_percent_of_strongest": 1, "kinetic_energy_and_motion": "P 100%"}, {"frequency_cm-1": 125, "symmetry": "B1", "area_percent_of_strongest": 4, "kinetic_energy_and_motion": "P 100%"}, {"frequency_cm-1": 136, "symmetry": "A2", "area_percent_of_strongest": 9, "kinetic_energy_and_motion": "P 100%"}, {"frequency_cm-1": 140, "symmetry": "A1", "area_percent_of_strongest": 20, "kinetic_energy_and_motion": "P 98%"}, {"frequency_cm-1": 147, "symmetry": "B2", "area_percent_of_strongest": 12, "kinetic_energy_and_motion": "P 100%"}, {"frequency_cm-1": 156, "symmetry": "B1", "area_percent_of_strongest": 5, "kinetic_energy_and_motion": "P 100%"}, {"frequency_cm-1": 167, "symmetry": "B1", "area_percent_of_strongest": 3, "kinetic_energy_and_motion": "P 100%"}, {"frequency_cm-1": 172, "symmetry": "B2", "area_percent_of_strongest": 3, "kinetic_energy_and_motion": "P 98%"}, {"frequency_cm-1": 181, "symmetry": "A1", "area_percent_of_strongest": 15, "kinetic_energy_and_motion": "P 98%"}, {"frequency_cm-1": 182, "symmetry": "A2", "area_percent_of_strongest": "<1", "kinetic_energy_and_motion": "P 100%"}, {"frequency_cm-1": 186, "symmetry": "B2", "area_percent_of_strongest": "<1", "kinetic_energy_and_motion": "P 99%"}, {"frequency_cm-1": 200, "symmetry": "A1", "area_percent_of_strongest": 6, "kinetic_energy_and_motion": "P 100%"}, {"frequency_cm-1": 229, "symmetry": "A1", "area_percent_of_strongest": 10, "kinetic_energy_and_motion": "P 99%"}, {"frequency_cm-1": 237, "symmetry": "B1", "area_percent_of_strongest": "<1", "kinetic_energy_and_motion": "P 100%"}, {"frequency_cm-1": 238, "symmetry": "A2", "area_percent_of_strongest": "<1", "kinetic_energy_and_motion": "P 100%"}, {"frequency_cm-1": 240, "symmetry": "B2", "area_percent_of_strongest": 2, "kinetic_energy_and_motion": "P 100%"}, {"frequency_cm-1": 256, "symmetry": "B1", "area_percent_of_strongest": "<1", "kinetic_energy_and_motion": "P 100%"}, {"frequency_cm-1": 257, "symmetry": "A2", "area_percent_of_strongest": "<1", "kinetic_energy_and_motion": "P 100%"}, {"frequency_cm-1": 294, "symmetry": "B2", "area_percent_of_strongest": 1, "kinetic_energy_and_motion": "P 100%"}, {"frequency_cm-1": 296, "symmetry": "A1", "area_percent_of_strongest": 3, "kinetic_energy_and_motion": "P 100%"}, {"frequency_cm-1": 302, "symmetry": "B2", "area_percent_of_strongest": "<1", "kinetic_energy_and_motion": "P 100%"}, {"frequency_cm-1": 310, "symmetry": "A1", "area_percent_of_strongest": "<1", "kinetic_energy_and_motion": "P 99%"}, {"frequency_cm-1": 362, "symmetry": "A2", "area_percent_of_strongest": 2, "kinetic_energy_and_motion": "P 100%; stretches P–P"}, {"frequency_cm-1": 364, "symmetry": "B1", "area_percent_of_strongest": "<1", "kinetic_energy_and_motion": "P 100%; stretches P–P"}, {"frequency_cm-1": 364, "symmetry": "A1", "area_percent_of_strongest": 23, "kinetic_energy_and_motion": "P 100%; stretches P–P"}, {"frequency_cm-1": 366, "symmetry": "B2", "area_percent_of_strongest": 2, "kinetic_energy_and_motion": "P 100%; stretches P–P"}, {"frequency_cm-1": 393, "symmetry": "A1", "area_percent_of_strongest": "<1", "kinetic_energy_and_motion": "P 100%; stretches P–P"}, {"frequency_cm-1": 396, "symmetry": "B2", "area_percent_of_strongest": "<1", "kinetic_energy_and_motion": "P 100%; stretches P–P"}, {"frequency_cm-1": 400, "symmetry": "A1", "area_percent_of_strongest": 3, "kinetic_energy_and_motion": "P 100%; stretches P–P"}, {"frequency_cm-1": 401, "symmetry": "A2", "area_percent_of_strongest": "<1", "kinetic_energy_and_motion": "P 100%; stretches P–P"}, {"frequency_cm-1": 401, "symmetry": "B1", "area_percent_of_strongest": 1, "kinetic_energy_and_motion": "P 100%; stretches P–P"}, {"frequency_cm-1": 403, "symmetry": "B2", "area_percent_of_strongest": "<1", "kinetic_energy_and_motion": "P 100%; stretches P–P"}, {"frequency_cm-1": 413, "symmetry": "B1", "area_percent_of_strongest": 2, "kinetic_energy_and_motion": "P 100%; stretches P–P"}, {"frequency_cm-1": 414, "symmetry": "A1", "area_percent_of_strongest": 100, "kinetic_energy_and_motion": "P 100%; stretches P–P"}, {"frequency_cm-1": 415, "symmetry": "A2", "area_percent_of_strongest": "<1", "kinetic_energy_and_motion": "P 100%; stretches P–P"}, {"frequency_cm-1": 417, "symmetry": "B2", "area_percent_of_strongest": "<1", "kinetic_energy_and_motion": "P 100%; stretches P–P"}, {"frequency_cm-1": 422, "symmetry": "B1", "area_percent_of_strongest": "<1", "kinetic_energy_and_motion": "P 100%; stretches P–P"}, {"frequency_cm-1": 423, "symmetry": "A2", "area_percent_of_strongest": 4, "kinetic_energy_and_motion": "P 100%; stretches P–P"}, {"frequency_cm-1": 424, "symmetry": "A1", "area_percent_of_strongest": 7, "kinetic_energy_and_motion": "P 100%; stretches P–P"}, {"frequency_cm-1": 432, "symmetry": "B2", "area_percent_of_strongest": "<1", "kinetic_energy_and_motion": "P 100%; stretches P–P"}, {"frequency_cm-1": 443, "symmetry": "B2", "area_percent_of_strongest": "<1", "kinetic_energy_and_motion": "P 100%; stretches P–P"}, {"frequency_cm-1": 445, "symmetry": "A2", "area_percent_of_strongest": "<1", "kinetic_energy_and_motion": "P 100%; stretches P–P"}, {"frequency_cm-1": 446, "symmetry": "A1", "area_percent_of_strongest": 46, "kinetic_energy_and_motion": "P 100%; stretches P–P"}, {"frequency_cm-1": 448, "symmetry": "B1", "area_percent_of_strongest": 3, "kinetic_energy_and_motion": "P 100%; stretches P–P"}, {"frequency_cm-1": 457, "symmetry": "B2", "area_percent_of_strongest": 6, "kinetic_energy_and_motion": "P 100%; stretches P–P"}, {"frequency_cm-1": 463, "symmetry": "A1", "area_percent_of_strongest": 15, "kinetic_energy_and_motion": "P 100%; stretches P–P"}, {"frequency_cm-1": 468, "symmetry": "B2", "area_percent_of_strongest": "<1", "kinetic_energy_and_motion": "P 100%; stretches P–P"}, {"frequency_cm-1": 472, "symmetry": "A1", "area_percent_of_strongest": "<1", "kinetic_energy_and_motion": "P 100%; stretches P–P"}, {"frequency_cm-1": 482, "symmetry": "A1", "area_percent_of_strongest": "<1", "kinetic_energy_and_motion": "P 100%; stretches P–P"}, {"frequency_cm-1": 488, "symmetry": "B2", "area_percent_of_strongest": "<1", "kinetic_energy_and_motion": "P 100%; stretches P–P"}], "optical_modes_by_where_symmetry_allows_them": {"Raman": "14A2", "Raman and infrared": "21A1 + 13B1 + 21B2"}, "mean_electronic_permittivity": 10.15}, "structure": {"cell": {"a": 6.507, "b": 7.106, "c": 12.334}, "sites": [["Tl", "2a", 0, 0.0247, 0], ["Tl", "2b", 0.5, 0.2223, 0.3412], ["P", "2a", 0, 0.3483, 0.8313], ["P", "2a", 0, 0.3521, 0.2992], ["P", "2a", 0, 0.3877, 0.1266], ["P", "2b", 0.5, 0.1805, 0.9817], ["P", "2b", 0.5, 0.352, 0.834], ["P", "2b", 0.5, 0.3851, 0.1125], ["P", "4c", 0.2499, 0.2248, 0.7329], ["P", "4c", 0.2466, 0.4107, 0.5833]], "relaxed_in": "r²SCAN", "starting_structure": "a measured one from the Crystallography Open Database"}, "ground_state": {"method": "r²SCAN", "program": "dft", "energy_above_hull_meV_per_atom": 0, "magnetic_order": "none"}, "notes_on_the_results": {"notes": ["Its lines under 50 cm⁻¹ aren't counted among the strongest, in the shares or in the efficiencies. They lie close to the laser's own line, and their areas go nearly as the inverse square of an unsure frequency. As calculated, and in percent of the strongest line above 50 cm⁻¹, those areas are 19 at 11, 20 at 17, 59 at 22, 2 at 24, 22 at 34, under 1 at 37, 11 at 40, 58 at 43 and 4 at 43 cm⁻¹.", "In the vibration at 414 cm⁻¹, with the largest move of an atom taken as 0.1 Å, the first-order changes of length include −0.03 to +0.19 Å for P–P (2.14 to 2.27 Å long, and changing most at 2.17).", "For the three strongest lines above 50 cm⁻¹, the sites with at least 15% of the kinetic energy are: P6 (31%), P4 (31%) and P8 (16%) in the A1 line at 414 cm⁻¹; P7 (31%) and P5 (24%) in the A1 line at 446 cm⁻¹; P7 (49%) and P8 (45%) in the A1 line at 364 cm⁻¹. An element's sites are numbered in the structure's order.", "With a least direct gap of only 1.49 eV in r²SCAN, the Raman strengths are rough, and in our test a gap of 1.2 eV gave ZnO the wrong strongest line. They grow fast as a gap narrows, so any error in the gap shows in them, and a laser of 2.33 eV that is near the real gap, or above it, gives other strengths, by resonance.", "The lowest frequency is too near zero to tell whether the crystal would distort, since for such a vibration a real one under 20 cm⁻¹ can't be told from an imaginary one.", "The polar mode at 17 cm⁻¹ is so soft that a small error in the forces would move it far.", "The remaining notes are on the crystal's structure and ground state.", "Its volume ends 5% larger than in the measured structure from which it began, which is beyond the usual error."]}, "run_times": {"this_property": ["r²SCAN DFPT Γ-point phonons, permittivity and Born charges with their ground state (24 atoms, 48 k-points, further k-points of its own for the field's response): 4.2 min on 16 vCPUs (Intel Xeon).", "r²SCAN DFPT Γ-point phonons with their ground state (24 atoms, 150 k-points): 8.7 min on 16 vCPUs (Intel Xeon).", "r²SCAN DFPT Raman tensors and χ⁽²⁾ with their ground state (24 atoms, 32 k-points, 168-point k-mesh for the density and further k-points of its own for the field's response): 14 min on 16 vCPUs (Intel Xeon).", "Together these used 7.2 vCPU-hours."]}}